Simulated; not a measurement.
{"formula": "ZnV2O6", "space_group": "C2/m", "property": "Seebeck coefficient against doping and temperature", "of": {"carriers": "holes"}, "method": {"name": "Boltzmann equation at a constant relaxation time, on r²SCAN's bands with spin–orbit coupling", "program": "The DFT code and BoltzTraP2 26.3.1", "known_error": "In our only tests with gaps over 1 eV in r²SCAN, on three oxides and TiCoSb, whose gaps reach 2.2 eV, it fell short of all 14 measured coefficients, typically by a third."}, "notes": ["BoltzTraP2 interpolated the bands from 401 k-points that symmetry leaves distinct, and misses further points near the edges by about 1 meV.", "Each mass is that of one parabolic band with as many holes and the same conductivity or Seebeck coefficient.", "The values without an axis are for grains of all orientations side by side. In so low a symmetry the axes are the conductivity's principal ones, which are found anew at each doping and temperature.", "While one sign of carrier conducts, the coefficient depends on how the relaxation time changes with energy, and not on its length. The second set of values has scattering in proportion to the density of states, which in doped crystals missed measurements by more, nearly always falling short, and sometimes had the wrong sign.", "Doping only moves the Fermi level in the static crystal's bands, which is crude at 10²¹ per cm³. Phonon drag and polarons are left out, and whether the crystal can be so doped or so heated isn't calculated.", "The remaining notes are on the crystal's structure and ground state.", "A measured crystal that otherwise matches it is reported with a distortion to a lower symmetry, which the calculated one lacks.", "In our tests on thirteen oxides of pentavalent V, the gap in r²SCAN was from 13% narrower than the measured one to 30% wider, and more often wider."], "caution": "Some of these results are doubtful; see the notes after them.", "structure": {"cell": {"a": 9.265, "b": 3.478, "c": 6.632, "beta": 110.34}, "sites": [["Zn", "2a", 0, 0, 0], ["V", "4i", 0.1959, 0, 0.6607], ["O", "4i", 0.0379, 0, 0.7276], ["O", "4i", 0.3059, 0, 0.4325], ["O", "4i", 0.3458, 0, 0.8888]], "relaxed_in": "r²SCAN", "starting_structure": "a calculated one from the Materials Project"}, "values": {"net_doping_per_cm3": [1e+18, 1e+19, 1e+20, 1e+21], "seebeck_coefficient_microvolt_per_K": {"300 K": [624, 426, 234, 82], "600 K": [717, 518, 322, 143], "900 K": [768, 570, 372, 183]}, "seebeck_coefficient_with_scattering_by_density_of_states_microvolt_per_K": {"300 K": [568, 370, 183, 41], "600 K": [656, 457, 262, 84], "900 K": [706, 508, 310, 122]}, "seebeck_coefficient_by_axis_microvolt_per_K": {"best conducting": {"300 K": [621, 423, 231, 77], "600 K": [709, 511, 315, 136], "900 K": [760, 562, 365, 177]}, "second": {"300 K": [626, 428, 236, 84], "600 K": [719, 521, 325, 142], "900 K": [767, 568, 370, 177]}, "third": {"300 K": [631, 434, 242, 94], "600 K": [735, 537, 341, 163], "900 K": [793, 595, 398, 209]}}, "conductivity_over_relaxation_time_1e18_per_ohm_m_s": {"300 K": [0.019, 0.19, 1.8, 16], "600 K": [0.016, 0.16, 1.6, 14], "900 K": [0.013, 0.13, 1.3, 12]}, "conductivity_over_relaxation_time_by_axis_1e18_per_ohm_m_s": {"best conducting": {"300 K": [0.029, 0.29, 2.8, 24], "600 K": [0.024, 0.24, 2.3, 20], "900 K": [0.019, 0.19, 1.8, 16]}, "second": {"300 K": [0.02, 0.2, 2.0, 18], "600 K": [0.018, 0.17, 1.7, 16], "900 K": [0.014, 0.14, 1.4, 13]}, "third": {"300 K": [0.0075, 0.074, 0.74, 7.2], "600 K": [0.0071, 0.071, 0.71, 6.8], "900 K": [0.0064, 0.064, 0.64, 6.1]}}, "fermi_level_below_the_valence_band_top_eV": {"300 K": [-0.12, -0.06, 0.0, 0.12], "600 K": [-0.31, -0.19, -0.06, 0.09], "900 K": [-0.52, -0.34, -0.16, 0.05]}, "conductivity_mass_in_electron_masses": {"300 K": [1.5, 1.5, 1.5, 1.7], "600 K": [1.7, 1.8, 1.8, 2.0], "900 K": [2.1, 2.1, 2.2, 2.4]}, "seebeck_mass_in_electron_masses": {"300 K": [2.7, 2.8, 2.8, 2.9], "600 K": [2.8, 2.8, 2.8, 2.8], "900 K": [2.8, 2.8, 2.8, 2.8]}, "highest_power_factor_over_relaxation_time_1e10_W_per_m_K2_s": {"300 K": 12, "600 K": 29, "900 K": 39}, "doping_at_that_power_factor_per_cm3": {"300 K": 4e+20, "600 K": 8e+20, "900 K": 1e+21}, "seebeck_coefficient_at_that_power_factor_microvolt_per_K": {"300 K": 138, "600 K": 156, "900 K": 183}, "gap_of_these_bands_eV": 2.62}, "ground_state": {"method": "r²SCAN", "program": "dft", "energy_above_hull_meV_per_atom": 4, "magnetic_order": "none"}, "notes_on_the_results": {"notes": ["The bands have a gap of 2.62 eV, against a gap of 2.62 eV without spin–orbit coupling.", "Within 0.3 eV of their top, the valence bands have maxima at the zone-boundary point k = (0.5, 0.5, −0.5) (2 valleys). Here k is in the reciprocal axes of the conventional cell. Valleys with a barrier of under 15 meV between them count as one.", "The highest power factor is sought among the dopings of 10¹⁷ to 10²¹ per cm³ that give the coefficient the carriers' own sign, and leave the Fermi level within 0.5 eV of the gap. At 900 K it is still rising at one of those limits."]}, "run_times": {"this_property": ["r²SCAN+SOC single point with band energies, 2 runs (9 atoms, 108 k-points): 45 s (bands at 295 k-points) and 58 s (bands at 134 k-points) on 16 vCPUs (AMD EPYC).", "BoltzTraP2, band interpolation and Boltzmann transport (9 atoms, 11 bands, 401 irreducible k-points): 6 s on 4 vCPUs (AMD EPYC).", "BoltzTraP2, band interpolation and search for valleys (9 atoms, 11 bands, 401 irreducible k-points): 2 s on 4 vCPUs (AMD EPYC).", "Together these used 28 vCPU-minutes."]}}